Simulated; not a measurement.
{"formula": "Rb6Sn3Cl14", "space_group": "P3", "property": "Mössbauer parameters", "of": {"nucleus": "119Sn"}, "method": {"name": "r²SCAN+rVV10", "program": "dft", "known_error": "In our tests its isomer shifts missed 27 measured ones by 0.12 mm/s on average, and its splittings were typically a quarter off, and too large for tin(II)."}, "notes": ["The parameters are for atoms at rest. Velocities are for the γ ray of 23.87 keV. The splitting has the sign of eQVzz, for the excited level's tabulated quadrupole moment Q of −132 mb (Stone, IAEA, INDC(NDS)-0833, 2021). A site's number counts its element's sites in the structure's order.", "The isomer shift is against CaSnO₃ or SnO₂, from the density at the nucleus by a straight line that is fitted to the measured shifts of 27 sites. How well it ranks similar crystals hasn't been tested.", "Spin–orbit coupling is left out, which can move the gradients at and beside Sn. In our tests it moved some heavy elements' by next to nothing, and Bi's in Bi₂Se₃ by over half.", "The remaining notes are on the crystal's structure and ground state.", "The gap of a halide in r²SCAN+rVV10 is typically 25 to 35% too narrow, by our tests."], "caution": "The crystal's structure or ground state is in some doubt; see the notes after the results.", "values": {"sites": {"Sn1": {"isomer_shift_mm_per_s": 3.95, "quadrupole_splitting_mm_per_s": 0.72, "Vzz_1e21_V_per_m2": -8.66, "asymmetry": 0, "Vzz_axis": "along c"}, "Sn2": {"isomer_shift_mm_per_s": 3.77, "quadrupole_splitting_mm_per_s": 0.84, "Vzz_1e21_V_per_m2": -10.1, "asymmetry": 0, "Vzz_axis": "along c"}, "Sn3": {"isomer_shift_mm_per_s": 0.68, "quadrupole_splitting_mm_per_s": 0.01, "Vzz_1e21_V_per_m2": -0.099, "asymmetry": 0, "Vzz_axis": "along c"}}, "mean_isomer_shift_mm_per_s": 2.8}, "structure": {"cell": {"a": 10.891, "c": 8.01}, "sites": [["Rb", "3d", 0.0374, 0.4783, 0], ["Rb", "3d", 0.2699, 0.2219, 0.4697], ["Sn", "1a", 0, 0, 0.0236], ["Sn", "1b", "1/3", "2/3", 0.5709], ["Sn", "1c", "2/3", "1/3", 0.6457], ["Cl", "1a", 0, 0, 0.6476], ["Cl", "1b", "1/3", "2/3", 0.1724], ["Cl", "3d", 0.0411, 0.2179, 0.2008], ["Cl", "3d", 0.1936, 0.7556, 0.7416], ["Cl", "3d", 0.4563, 0.2541, 0.824], ["Cl", "3d", 0.5232, 0.1244, 0.4697]], "relaxed_in": "r²SCAN+rVV10", "starting_structure": "a calculated one from the Alexandria database"}, "ground_state": {"method": "r²SCAN+rVV10", "program": "dft", "energy_above_hull_meV_per_atom": 90, "magnetic_order": "none"}, "notes_on_the_results": {"notes": ["By Löwdin's projections, Sn1's valence shell holds 1.91 s and 1.34 p electrons, of which the p orbital along the axis of Vzz holds 0.55 electrons, and the two across it 0.40 each on average; Sn2's valence shell holds 1.87 s and 1.41 p electrons, of which the p orbital along the axis of Vzz holds 0.58 electrons, and the two across it 0.41 each on average; Sn3's valence shell holds 1.05 s and 1.77 p electrons, of which the p orbital along the axis of Vzz holds 0.59 electrons, and the two across it 0.59 each on average. These counts move charge from anions to cations, so they compare only between sites with like neighbours, and to about 0.03 electron. In our tests an imbalance of under 0.2 electron followed the gradient poorly. In a few test crystals an s electron was worth about +3.6 mm/s of shift, and a p electron −0.4.", "The remaining notes are on the crystal's structure and ground state.", "The crystal's relaxation moved far from the starting structure."]}, "run_times": {"this_property": ["r²SCAN+rVV10 single point with electric field gradients (23 atoms, 48 k-points): 48 s on 16 vCPUs (Intel Xeon).", "r²SCAN+rVV10 single point (23 atoms, 48 k-points): 48 s on 16 vCPUs (Intel Xeon).", "Together these used 26 vCPU-minutes."]}}